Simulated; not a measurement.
{"formula": "I", "space_group": "Cmce", "property": "relaxed structure and ground state", "method": {"name": "PBE", "program": "VASP 6.6.1", "in_general": "The crystal is relaxed with density functional theory in VASP, a plane-wave PAW code, using PBE, a GGA functional, with spin. DFT starts from a learned potential's guess (PET-MAD or PET-OMat) where that lies near the starting structure, and from the starting structure too where the guess goes far. A few collinear magnetic orders are tried wherever a moment survives, and the relaxation keeps the starting symmetry unless such an order lowers it. All this is at 0 K, for perfectly ordered crystals, without zero-point energy, spin–orbit coupling, a Hubbard U or long-range dispersion forces. VASP gives the energies, forces and stresses, and our own optimiser moves the atoms and the cell, with the stress corrected for the finite cutoff.", "caveats": ["Spin–orbit coupling, which is left out, may narrow this gap. In our tests on 207 iodides, pooled over methods from PBE and r²SCAN to hybrids and G₀W₀, it took 0.2 eV off the gap in the median, and up to 0.5."]}, "caution": "Some of these results are doubtful; see the notes after them.", "structure": {"cell": {"a": 9.134, "b": 4.615, "c": 9.827}, "sites": [["I", "8f", 0, 0.159, 0.1219]], "relaxed_in": "PBE", "starting_structure": "a measured one from the Crystallography Open Database", "before_relaxation": {"space_group": "Cmce", "cell": {"a": 7.255, "b": 4.795, "c": 9.78}, "sites": [["I", "8f", 0, 0.15, 0.117]]}}, "values": {"volume_Å3_per_atom": 51.78, "density_g_per_cm3": 4.07, "formation_energy_eV_per_atom": 0.0, "band_gap_eV": 1.03, "least_direct_gap_eV": 1.08, "magnetic_order": "none"}, "measured": ["Measured at an unlisted temperature: a = 7.255 Å, b = 4.795 Å and c = 9.780 Å (Harris et al., Journal of the American Chemical Society, 1928; COD 1010091). Cells that old were often given in kX units, and so may be 0.2% too short. The relaxed volume is 21.8% larger. In the measured cell, the relaxed fractional coordinates put every atom within 0.07 Å of its measured place."], "notes_on_the_results": {"notes": ["Relaxed I: space group Cmce, 4 atoms in the primitive cell, 51.78 Å³ per atom, 4.07 g/cm³", "Neighbours: I has 1 I at 2.81 Å.", "The strongest bonds, judged by their lengths, form separate I₂ groups, and the shortest contact between those is I–I at 3.41 Å.", "DFT ends in this structure from a learned potential's guess, which lay near the starting structure.", "Formation energy: 0.000 eV per atom, from solid I₂ (space group Cmce).", "Magnetism: no moments survive from a start with parallel spins.", "Band gap (PBE): 1.03 eV, indirect, from Γ to a point near k = (0, 0.11, 0). At their nearest, the two edges' k-points lie 0.15 Å⁻¹ apart. The least direct gap is 1.08 eV, at a point near k = (0, 0.06, 0). Spin–orbit coupling, which is left out, may narrow this gap. In our tests on 207 iodides, pooled over methods from PBE and r²SCAN to hybrids and G₀W₀, it took 0.2 eV off the gap in the median, and up to 0.5. Here k is in the reciprocal axes of the conventional cell."], "on_the_method": {"caveats": ["Its layers, chains or molecules are all but unbound in this functional, so its volume probably depends on where the relaxation stopped."]}}, "run_times": {"this_calculation": ["VASP, PBE single point (4 atoms, 32 k-points, spin-polarised, light settings): 16 s on 16 vCPUs (Intel Xeon).", "The learned potential PET-OMat, finite-difference Hessian to precondition DFT's relaxation, 3 runs (4 atoms): 7 to 10 s each on 4 vCPUs (AMD EPYC), summing to 24 s.", "VASP, PBE relaxation, 3 runs (4 atoms): from 40 s (24 k-points, 5 steps) to 74 s (32 k-points, 8 steps) on 16 vCPUs, summing to 2.6 min.", "VASP, PBE single point with band energies (4 atoms, 48 k-points, bands at 155 k-points): 38 s on 16 vCPUs (Intel Xeon).", "Together these used 58 vCPU-minutes."]}}